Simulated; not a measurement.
{"formula": "SnP2O6", "space_group": "Pbca", "property": "refractive index and optical absorption", "method": {"name": "r²SCAN+rVV10 by independent particles, moved to HSE06's gap, without excitons, local fields, phonons or spin–orbit coupling", "program": "dft", "known_error": "In our tests on 54 crystals with direct gaps over 1.2 eV, it missed the refractive index measured below the gap by 3% on average, while Abbe numbers were about a quarter too high, and absorption near the edge was often only half the measured."}, "notes": ["Local fields would lower the index and the absorption most for light polarised perpendicular to its layers. In our tests on four layered semiconductors, that index less the one within the layers was 0.2 to 0.6 too high, so a large birefringence may be half the real one, and a small one many times too small or of the wrong sign.", "The remaining notes are on the crystal's structure and ground state.", "The gap in r²SCAN+rVV10 is typically 20 to 30% too narrow, by our tests."], "values": {"refractive_index_at_long_wavelengths": 1.71, "electronic_permittivity": 2.91, "refractive_index_at_589_nm": 1.73, "refractive_index_at_589_nm_by_polarisation": {"along a": 1.74, "along b": 1.75, "along c": 1.71}, "birefringence_at_long_wavelengths": 0.034, "birefringence_at_589_nm": 0.041, "abbe_number": 36, "onset_of_direct_absorption_at_1_per_μm_eV": 5.42, "onset_above_band_gap_eV": 0.56, "onset_of_direct_absorption_at_10_per_μm_eV": 5.62, "direct_absorption_at_589_nm_per_μm": 0, "efficiency_of_an_ideal_solar_cell_0.5_μm_thick_by_direct_absorption_percent": 0.0}, "structure": {"cell": {"a": 7.329, "b": 9.11, "c": 16.162}, "sites": [["Sn", "8c", 0.0448, 0.0045, 0.1878], ["P", "8c", 0.115, 0.7024, 0.0793], ["P", "8c", 0.2306, 0.7434, 0.9103], ["O", "8c", 0.0711, 0.6551, 0.4007], ["O", "8c", 0.0951, 0.1576, 0.4323], ["O", "8c", 0.1309, 0.6337, 0.5866], ["O", "8c", 0.1918, 0.6118, 0.1474], ["O", "8c", 0.2005, 0.6512, 0.9937], ["O", "8c", 0.2246, 0.1396, 0.8424]], "relaxed_in": "r²SCAN+rVV10", "starting_structure": "a calculated one from the Materials Project"}, "ground_state": {"method": "r²SCAN+rVV10", "program": "dft", "energy_above_hull_meV_per_atom": 23, "magnetic_order": "none"}, "notes_on_the_results": {"notes": ["Every transition is moved up by 0.81 eV, which makes the least direct gap 4.87 eV, as in HSE06. That is also its band gap.", "The transition across r²SCAN+rVV10's least direct gap, at Γ, is forbidden or nearly so: its Kane energy 2|p|²/m is under 0.01 eV. The first transition at that point whose mean Kane energy is 1 eV or more lies 0.56 eV higher.", "Direct absorption that is under 1 per μm, but can still matter in a thick piece, begins at the least direct gap of 4.87 eV.", "Some polarisation reaches 1 per μm at 5.40 eV, and at 5.71 eV all of them do, a spread of 0.31 eV. By axis, it is first reached at 5.60 eV along a, 5.40 eV along b and 5.71 eV along c.", "Up to 12 eV, the mean ε₂, smoothed by 0.1 eV, has peaks of 3.6 at 5.9 eV, 2.4 at 7.3 eV, 2.2 at 7.9 eV and 2.0 at 9.7 eV.", "The onsets share the error of HSE06's gap. In our tests on crystals other than halides to which it gave 4 to 6 eV, HSE06 missed 14 measured band gaps by 0.4 eV on average, nearly always too narrow, and 28 edges of absorption by as much, either way."]}, "run_times": {"this_property": ["HSE06 single point with band energies (72 atoms, 6 k-points, bands at 6 k-points): 58 s on 32 vCPUs (AMD EPYC).", "r²SCAN+rVV10 single point with independent-particle optics (72 atoms, 18 k-points, 464 bands, k·p interpolation between the k-points): 95 s on 16 vCPUs (AMD EPYC).", "r²SCAN+rVV10 single point with independent-particle optics (72 atoms, 18 k-points, 1 k-point for the optics, 126 empty bands): 63 s on 16 vCPUs (AMD EPYC).", "Together these used 73 vCPU-minutes."]}}